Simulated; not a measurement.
{"formula": "MgCoIn2", "space_group": "Cmcm", "property": "plasma frequency and Fermi velocity", "method": {"name": "r²SCAN", "program": "The DFT code and BoltzTraP2 26.3.1", "known_error": "In our tests on 28 metals, its plasma frequencies missed the measured ones by 13% in the median and were mostly too high, most of all in the magnets Fe and FeSn, at 1.7 and 2.6 times the measured."}, "notes": ["BoltzTraP2 interpolated the bands from 258 irreducible k-points. The sums over the Fermi surface are at 300 K, without spin–orbit coupling. The plasma frequency is Drude's, unscreened. All electrons are taken to have one mean free path λ, which isn't calculated. Correlations that make electrons heavier are left out.", "These are the figures of the magnetic order that is given, and can change much with that order.", "The remaining notes are on the crystal's structure and ground state.", "r²SCAN puts the magnetic metals Cr, Fe and Co too low in energy beside many of their compounds, so one that has been made can seem unstable, most of all where that element is among its competing phases.", "r²SCAN can give a metal moments that are too large, or that the real one lacks, and can choose the wrong order."], "values": {"plasma_frequency_eV": 4.34, "rms_fermi_velocity_1e5_m_per_s": 6.92, "resistivity_times_mean_free_path_1e-16_ohm_m2": 21.0, "lowest_plasma_frequency_eV": 4.13, "highest_plasma_frequency_eV": 4.53, "resistivity_times_mean_free_path_along_best_axis_1e-16_ohm_m2": 19.1, "resistivity_times_mean_free_path_along_worst_axis_1e-16_ohm_m2": 22.6, "spin_polarisation_of_current_percent": 73}, "structure": {"cell": {"a": 3.512, "b": 10.184, "c": 8.54}, "sites": [["Mg", "4c", 0, 0.059, 0.25], ["Co", "4c", 0, 0.7654, 0.25], ["In", "8f", 0, 0.3606, 0.0487]], "relaxed_in": "r²SCAN", "starting_structure": "a calculated one from the Alexandria database"}, "ground_state": {"method": "r²SCAN", "program": "dft", "energy_above_hull_meV_per_atom": 85, "magnetic_order": "ferromagnetic"}, "notes_on_the_results": {"notes": ["The plasma frequency is 4.53 eV along c, 4.36 along a and 4.13 along b, with a root mean square of 4.34.", "The resistivity times λ is 19.1 × 10⁻¹⁶ Ω m² along c, 21.5 along b and 22.6 along a, with a harmonic mean of 21.0.", "The mean plasma frequency is 4.04 eV for the majority spin and 1.60 eV for the minority spin, which add in squares. In these sums the two spins have 0.15 and 0.13 states per eV and atom, with root-mean-square velocities of 8.81 and 3.73 × 10⁵ m/s. With one relaxation time, the current's spin polarisation is 73%, in favour of the majority spin."]}, "run_times": {"this_property": ["r²SCAN single point with band energies, 3 runs (8 atoms, 600 k-points, spin-polarised): from 17 s (bands at 120 k-points) to 28 s (bands at 320 k-points) on 16 vCPUs (AMD EPYC), summing to 71 s.", "BoltzTraP2, band interpolation and Boltzmann transport, 2 runs (8 atoms, 9 bands): 20 s (120 irreducible k-points) and 22 s (258 irreducible k-points) on 4 vCPUs (AMD EPYC).", "Together these used 22 vCPU-minutes."]}}